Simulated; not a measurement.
{"formula": "TiPtZn", "space_group": "P-3m1", "property": "electric field gradients and quadrupole couplings", "method": {"name": "r²SCAN", "program": "dft", "known_error": "These runs use's own PAW data, which differ from the ground state's."}, "notes": ["The gradients are for atoms at rest. Vzz is the tensor's principal value of largest size. A coupling is the size of eQVzz/h, for the isotope's tabulated quadrupole moment Q (Stone, IAEA, INDC(NDS)-0833, 2021). A site's number counts its element's sites in the structure's order.", "Spin–orbit coupling is left out, which can move the gradients at and beside Pt. In our tests it moved some heavy elements' by next to nothing, and Bi's in Bi₂Se₃ by over half.", "We haven't compared a gradient at Pt with measurement, so the known error doesn't cover it."], "caution": "Some of these results are doubtful; see the notes after them.", "values": {"sites": {"Ti": {"Vzz_1e21_V_per_m2": 1.87, "asymmetry": 0.0, "isotope": "49Ti", "quadrupole_coupling_size_MHz": 11.1, "highest_NQR_line_MHz": 2.39}, "Pt": {"Vzz_1e21_V_per_m2": 6.38, "asymmetry": 0.0, "Vzz_axis": "along c (towards a neighbouring Ti)"}, "Zn1": {"Vzz_1e21_V_per_m2": -0.27, "asymmetry": 0.0, "isotope": "67Zn", "quadrupole_coupling_size_MHz": 0.789, "highest_NQR_line_MHz": 0.237}, "Zn2": {"Vzz_1e21_V_per_m2": 0.28, "asymmetry": 0.0, "isotope": "67Zn", "quadrupole_coupling_size_MHz": 0.831, "highest_NQR_line_MHz": 0.249}}}, "structure": {"cell": {"a": 4.42, "c": 5.405}, "sites": [["Ti", "2d", "1/3", "2/3", 0.21], ["Pt", "2d", "1/3", "2/3", 0.7345], ["Zn", "1a", 0, 0, 0], ["Zn", "1b", 0, 0, 0.5]], "relaxed_in": "r²SCAN", "starting_structure": "a calculated one from the Open Quantum Materials Database"}, "ground_state": {"method": "r²SCAN", "program": "dft", "energy_above_hull_meV_per_atom": 10, "magnetic_order": "none"}, "notes_on_the_results": {"notes": ["By Löwdin's projections in the DFT code, Pt's d orbitals hold 8.98 electrons, and dxy + dx²−y² − (dxz + dyz)/2 − dz² is −0.01, with z along the axis of Vzz. These counts move charge from anions to cations, so they compare only between sites with like neighbours, and to about 0.03 electron. A positive imbalance makes Vzz more positive, but uneven p orbitals, which aren't counted, often outweigh it.", "The gradient at Pt is what is left of large parts that cancel.", "At Ti, Zn1 and Zn2, a coarser mesh of k-points may change the gradient by up to a quarter, or by 0.04 × 10²¹ V/m² where it is small.", "The remaining notes are on the crystal's structure and ground state.", "The crystal lies 10 meV per atom above another structure of this formula, one built by analogy with a form of TiNiZn, in space group Cmcm."]}, "run_times": {"this_property": ["r²SCAN single point with electric field gradients (6 atoms, 4,500 k-points): 74 s on 4 vCPUs (Intel Xeon).", "r²SCAN single point with electric field gradients on a coarser k-mesh as a check (6 atoms, 2,304 k-points): 39 s on 4 vCPUs (Intel Xeon).", "r²SCAN single point (6 atoms, 972 k-points): 14 s on 4 vCPUs (AMD EPYC).", "Together these used 8.5 vCPU-minutes."]}}